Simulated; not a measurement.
{"molecule": "TaFCl", "what": "How chlorofluorotantalum ionises, takes up an electron and breaks into ions, in the gas", "formula": "ClFTa", "about": "Each species is calculated as one molecule in vacuum, in its lowest form found. Molecules are chosen to fill series, and some have never been made.", "series": ["The ions of MFCl, in the gas", "The ions of TaClX, in the gas", "The ions of TaFX, in the gas", "The ions of TaFₙCl, in the gas", "The ions of TaF₂₋ₙClₙ, in the gas", "The ions of TaFClₙ, in the gas", "Ions by the loss of F from MFCl, in the gas", "Ions by the loss of X from TaClX, in the gas", "Ions by the loss of F from TaFX, in the gas", "Ions by the loss of F from TaFₙCl, in the gas", "Ions by the loss of F from TaFClₙ, in the gas", "Ions by the loss of Cl from MFCl, in the gas", "Ions by the loss of Cl from TaClX, in the gas", "Ions by the loss of X from TaFX, in the gas", "Ions by the loss of Cl from TaFₙCl, in the gas", "Ions by the loss of Cl from TaFClₙ, in the gas"], "method": {"program": "PySCF 2.15.1, with density fitting. Our own code converges most of its orbitals, by direct minimisation, moves the atoms, and does some of its sums in a faster order.", "structures": "Relaxed in ωB97X-D3(BJ) and def2-TZVP (def2-SVP on C and H past 12 atoms), with core potentials beyond Kr, and with diffuse s and p functions for an anion. Differences of its forces gave the harmonic vibrations. Hirshfeld's charges and spins rest on spherical, spin-restricted Hartree–Fock atoms in their ground configurations, with fractional fillings.", "search": "A neutral's shapes, conformers and spins were searched with the learned potential OrbMol-v2, and then with DFT. Each ion was relaxed in its likely spins, first in def2-SVP, from the neutral's structure, from forms that the potential proposed and, with up to 8 atoms, from stretched and bent ones. It's the lowest form that any start reached, even if its bonds changed. Other isomers weren't searched for, and may lie lower.", "energies": "Differences of single points on those structures, with all electrons and scalar relativity (X2C), in x2c-TZVPPall with diffuse s, p and d functions (on H, x2c-TZVPall with a diffuse s). Each electronic state is the lowest found in ωB97X-D3(BJ), and the other methods start from it. Open shells are unrestricted, and so is a singlet where that was found to lower it. The main method is ωB97M-V, whose VV10 term is added after convergence, and B2GP-PLYP is a double hybrid. Each species has the spin that is lowest in ωB97M-V, unless all three other functionals put another lower. PBE0, and r²SCAN more so, tend to spread a hole or an extra electron too widely, which makes such ions too stable. An anion counts only if it holds its electron, in ωB97M-V and at its own structure, since the energy of one that doesn't depends on the basis.", "CCSD(T)": "On BHandHLYP's determinant of the same state, in x2c-QZVPPall with diffuse s to f functions (on H, x2c-TZVPPall with diffuse s and p). The empty orbitals are cut to the natural ones with fillings over about 10⁻⁴, and MP2 adds the rest. The valence is correlated, with the outer core of groups 1 to 12 and the filled d shell of groups 13 and 14. It isn't extrapolated to a complete basis.", "shared_terms": "Every method's value includes the same spin–orbit shift, from two-component X2C with Boettger's screening, in a split-valence basis, with 30% exact and 70% non-collinear Slater exchange, whose spin part is scaled where a transition metal's spin would otherwise change. In tests that scaling itself lowered a state by up to 0.14 eV (2% of an ionisation energy), and which states had it isn't recorded. The shift can also miss much of a degenerate level's lowering, which matters most in small radicals of heavy metals. Adiabatic values and thresholds are for 0 K, with the same unscaled zero-point energies. Vertical ones have none. An affinity is positive where the anion lies below the neutral.", "neutrals_whose_search_was_refined_in_PBE0-D3(BJ)_in_dft": ["TaCl", "TaF"]}, "checks_against_measurements": ["On 24 measured vertical ionisation energies of transition metals' compounds (d⁰ and d¹⁰ halides and oxides, metallocenes and two carbonyls), ωB97M-V is off by a mean of 0.22 eV (2.3%), which passes the limit of 5% that was set beforehand, as do its trends. It had no case like this one, so this counts as unchecked.", "On 23 measured adiabatic ionisation energies of transition metals' compounds (small oxides, carbonyls, Cp compounds and three monofluorides), ωB97M-V is off by a mean of 0.22 eV (2.9%), which passes the limit of 5% that was set beforehand, as do its trends. It had no case like this one, so this counts as unchecked.", "On 36 measured adiabatic electron affinities of transition metals' compounds (mostly oxides and carbonyls, with only two halides), ωB97M-V is off by a mean of 0.20 eV (9.8%), which passes the limit of 12% that was set beforehand, as do its trends. It had no case like this one, so this counts as unchecked.", "On 14 measured vertical detachment energies (two thirds of them of metal halides' closed-shell anions), ωB97M-V is off by a mean of 0.13 eV (2.7%), but that is too few to judge. It gave no value for 1 more. Its mean signed error is -2.0%, and its largest is 0.22 eV. Its differences between related molecules are 17% off, and 5 of the 5 that are clearly not zero have the right sign. The other methods' mean errors are PBE0-D3(BJ) 11.1% on 14, r²SCAN-D4 15.0% on 14, B2GP-PLYP-D3(BJ) 5.4% on 14, CCSD(T) 1.2% on 14.", "On 16 measured thresholds of dissociative ionisation (of halomethanes, three hydrides and three carbonyls), ωB97M-V is off by a mean of 0.25 eV (2.1%), which passes the limit of 3% that was set beforehand, as do its trends. It had no case like this one, so this counts as unchecked.", "Vertical affinities and the other thresholds have no check of their own."], "check_of_the_search": "120 of these molecules, of up to 25 atoms, were drawn at random and calculated again from other starts, with twice the search. Of 63 main-group ones, 59 kept their ionisation energies and adiabatic affinity within 0.05 eV (about 0.5% of an ionisation energy), and in 1 a value changed by over 0.2 eV or only one search found the ion. Of 57 with a transition metal, 54 kept their ionisation energies and adiabatic affinity within 0.05 eV (about 0.5% of an ionisation energy), and in none a value changed by over 0.2 eV or only one search found the ion.", "check_in_a_second_code": "Psi4 1.11 repeated ωB97M-V's single points for 56 small molecules drawn at random, from its own first guess and with no search for the electronic state. Of 99 adiabatic ionisation energies and affinities, 88 agree within 0.02 eV (about 0.2% of an ionisation energy, or 1% of an affinity), and 9 differ by over 0.1 eV. In 8 of those Psi4's total energies are the higher, as they would be if it stopped in a higher state. The median difference is 0.3 meV. ", "doubts": ["Some of these results are doubtful; see the notes after them."], "ionisation": {"vertical_ionisation_energy": {"eV": {"ωB97M-V": 8.28, "PBE0-D3(BJ)": 8.37, "r²SCAN-D4": 8.31, "B2GP-PLYP-D3(BJ)": 8.22, "CCSD(T)": 8.29}, "agreement": "They agree on its sign, and span 0.15 eV (2% of ωB97M-V's).", "of_which_eV": {"spin–orbit": -0.18}}, "adiabatic_ionisation_energy": {"eV": {"ωB97M-V": 7.85, "PBE0-D3(BJ)": 7.92, "r²SCAN-D4": 7.85, "B2GP-PLYP-D3(BJ)": 7.87, "CCSD(T)": 7.96}, "agreement": "They agree on its sign, and span 0.11 eV (1% of ωB97M-V's).", "of_which_eV": {"zero-point": 0.02, "spin–orbit": -0.11}}, "the_ion's_relaxation_from_the_neutral's_structure_in_ωB97M-V_eV": -0.52, "the_orbital_that_is_emptied_in_ωB97M-V": {"percent_on": {"Ta 5d": 96}, "rms_radius_Å": 1.3, "without_that_electron_it_is_a": "triplet"}}, "attachment": {"vertical_electron_affinity": {"eV": {"ωB97M-V": 1.58, "PBE0-D3(BJ)": 1.27, "r²SCAN-D4": 1.12, "B2GP-PLYP-D3(BJ)": 1.45, "CCSD(T)": 1.51}, "agreement": "They agree on its sign, and span 0.46 eV (29% of ωB97M-V's).", "of_which_eV": {"spin–orbit": 0.04}}, "adiabatic_electron_affinity": {"eV": {"ωB97M-V": 1.6, "PBE0-D3(BJ)": 1.27, "r²SCAN-D4": 1.13, "B2GP-PLYP-D3(BJ)": 1.47, "CCSD(T)": 1.54}, "agreement": "They agree on its sign, and span 0.47 eV (29% of ωB97M-V's).", "of_which_eV": {"zero-point": 0.0, "spin–orbit": 0.04}}, "anion's_vertical_detachment_energy": {"eV": {"ωB97M-V": 1.66, "PBE0-D3(BJ)": 1.35, "r²SCAN-D4": 1.19, "B2GP-PLYP-D3(BJ)": 1.53, "CCSD(T)": 1.59}, "agreement": "They agree on its sign, and span 0.47 eV (28% of ωB97M-V's).", "of_which_eV": {"spin–orbit": 0.04}}, "the_ion's_relaxation_from_the_neutral's_structure_in_ωB97M-V_eV": -0.02, "the_extra_electron's_orbital_in_the_relaxed_anion_in_ωB97M-V": {"percent_on": {"Ta 6s": 70, "Ta 5d": 26, "beyond the free atoms' filled and partly filled shells": 4}, "rms_radius_Å": 2.2, "without_that_electron_it_is_a": "quartet"}}, "breaking": {"a_threshold_is": "The least energy that an electron has to bring, for two parts at rest in their lowest forms. An ion can appear later than that, since no barrier or rate of breaking is calculated, and attachment happens only at the molecule's resonances, which aren't calculated either. A negative threshold means that the step gives out energy. To break a bond into neutrals or an ion pair, an electron usually has to excite the molecule first, which can take several eV more than the energy given. Only the breaks that are listed were calculated, and another, such as one within a ligand or the loss of H2 or HX, may need less.", "breaks": [{"parts": [{"species": "TaCl", "name": "tantalum monochloride", "spins": {"TaCl": "triplet", "TaCl⁺": "quartet", "TaCl⁻": "quartet"}, "in_ωB97M-V_eV": {"adiabatic ionisation energy": 7.61, "adiabatic electron affinity": 1.12}}, {"species": "F", "name": "fluorine atom", "spins": {"F": "doublet", "F⁺": "triplet", "F⁻": "singlet"}, "in_ωB97M-V_eV": {"adiabatic ionisation energy": 17.43, "adiabatic electron affinity": 3.34}}], "thresholds": [{"bond dissociation energy at 0 K": "TaFCl → TaCl + F", "eV": {"ωB97M-V": 6.45, "PBE0-D3(BJ)": 6.72, "r²SCAN-D4": 6.98, "B2GP-PLYP-D3(BJ)": 6.67, "CCSD(T)": 6.57}, "agreement": "They agree on its sign, and span 0.53 eV (8% of ωB97M-V's).", "of_which_eV": {"zero-point": -0.04, "spin–orbit": -0.4}}, {"dissociative ionisation": "e⁻ + TaFCl → TaCl⁺ + F + 2 e⁻", "eV": {"ωB97M-V": 14.06, "PBE0-D3(BJ)": 13.99, "r²SCAN-D4": 14.15, "B2GP-PLYP-D3(BJ)": 14.09, "CCSD(T)": 14.12}, "agreement": "They agree on its sign, and span 0.16 eV (1% of ωB97M-V's).", "of_which_eV": {"zero-point": -0.04, "spin–orbit": -0.05}, "dissociation_energy_of_TaFCl⁺_into_these_in_ωB97M-V_eV": 6.21}, {"dissociative ionisation": "e⁻ + TaFCl → TaCl + F⁺ + 2 e⁻", "eV": {"ωB97M-V": 23.88, "PBE0-D3(BJ)": 24.15, "r²SCAN-D4": 24.51, "B2GP-PLYP-D3(BJ)": 24.04, "CCSD(T)": 23.89}, "agreement": "They agree on its sign, and span 0.63 eV (3% of ωB97M-V's).", "of_which_eV": {"zero-point": -0.04, "spin–orbit": -0.4}, "dissociation_energy_of_TaFCl⁺_into_these_in_ωB97M-V_eV": 16.03}, {"dissociative attachment": "e⁻ + TaFCl → TaCl⁻ + F", "eV": {"ωB97M-V": 5.32, "PBE0-D3(BJ)": 5.49, "r²SCAN-D4": 5.72, "B2GP-PLYP-D3(BJ)": 5.51, "CCSD(T)": 5.42}, "agreement": "They agree on its sign, and span 0.40 eV (8% of ωB97M-V's).", "of_which_eV": {"zero-point": -0.05, "spin–orbit": -0.36}, "dissociation_energy_of_TaFCl⁻_into_these_in_ωB97M-V_eV": 6.93}, {"dissociative attachment": "e⁻ + TaFCl → TaCl + F⁻", "eV": {"ωB97M-V": 3.11, "PBE0-D3(BJ)": 3.5, "r²SCAN-D4": 3.7, "B2GP-PLYP-D3(BJ)": 3.31, "CCSD(T)": 3.23}, "agreement": "They agree on its sign, and span 0.59 eV (19% of ωB97M-V's).", "of_which_eV": {"zero-point": -0.04, "spin–orbit": -0.4}, "dissociation_energy_of_TaFCl⁻_into_these_in_ωB97M-V_eV": 4.72}, {"ion pair": "e⁻ + TaFCl → TaCl⁺ + F⁻ + e⁻", "eV": {"ωB97M-V": 10.72, "PBE0-D3(BJ)": 10.77, "r²SCAN-D4": 10.86, "B2GP-PLYP-D3(BJ)": 10.73, "CCSD(T)": 10.78}, "agreement": "They agree on its sign, and span 0.14 eV (1% of ωB97M-V's).", "of_which_eV": {"zero-point": -0.04, "spin–orbit": -0.04}}]}, {"parts": [{"species": "TaF", "name": "tantalum monofluoride", "spins": {"TaF": "triplet", "TaF⁺": "quartet", "TaF⁻": "quartet"}, "in_ωB97M-V_eV": {"adiabatic ionisation energy": 7.74, "adiabatic electron affinity": 0.55}}, {"species": "Cl", "name": "chlorine atom", "spins": {"Cl": "doublet", "Cl⁺": "triplet", "Cl⁻": "singlet"}, "in_ωB97M-V_eV": {"adiabatic ionisation energy": 12.99, "adiabatic electron affinity": 3.59}}], "thresholds": [{"bond dissociation energy at 0 K": "TaFCl → TaF + Cl", "eV": {"ωB97M-V": 4.82, "PBE0-D3(BJ)": 5.17, "r²SCAN-D4": 5.4, "B2GP-PLYP-D3(BJ)": 5.05, "CCSD(T)": 4.85}, "agreement": "They agree on its sign, and span 0.58 eV (12% of ωB97M-V's).", "of_which_eV": {"zero-point": -0.02, "spin–orbit": -0.27}}, {"dissociative ionisation": "e⁻ + TaFCl → TaF⁺ + Cl + 2 e⁻", "eV": {"ωB97M-V": 12.56, "PBE0-D3(BJ)": 12.62, "r²SCAN-D4": 12.73, "B2GP-PLYP-D3(BJ)": 12.62, "CCSD(T)": 12.57}, "agreement": "They agree on its sign, and span 0.17 eV (1% of ωB97M-V's).", "of_which_eV": {"zero-point": -0.02, "spin–orbit": -0.08}, "dissociation_energy_of_TaFCl⁺_into_these_in_ωB97M-V_eV": 4.72}, {"dissociative ionisation": "e⁻ + TaFCl → TaF + Cl⁺ + 2 e⁻", "eV": {"ωB97M-V": 17.8, "PBE0-D3(BJ)": 18.14, "r²SCAN-D4": 18.43, "B2GP-PLYP-D3(BJ)": 17.94, "CCSD(T)": 17.75}, "agreement": "They agree on its sign, and span 0.68 eV (4% of ωB97M-V's).", "of_which_eV": {"zero-point": -0.02, "spin–orbit": -0.24}, "dissociation_energy_of_TaFCl⁺_into_these_in_ωB97M-V_eV": 9.96}, {"dissociative attachment": "e⁻ + TaFCl → TaF⁻ + Cl", "eV": {"ωB97M-V": 4.27, "PBE0-D3(BJ)": 4.47, "r²SCAN-D4": 4.61, "B2GP-PLYP-D3(BJ)": 4.5, "CCSD(T)": 4.28}, "agreement": "They agree on its sign, and span 0.34 eV (8% of ωB97M-V's).", "of_which_eV": {"zero-point": -0.03, "spin–orbit": -0.13}, "dissociation_energy_of_TaFCl⁻_into_these_in_ωB97M-V_eV": 5.87}, {"dissociative attachment": "e⁻ + TaFCl → TaF + Cl⁻", "eV": {"ωB97M-V": 1.23, "PBE0-D3(BJ)": 1.65, "r²SCAN-D4": 1.83, "B2GP-PLYP-D3(BJ)": 1.54, "CCSD(T)": 1.33}, "agreement": "They agree on its sign, and span 0.60 eV (49% of ωB97M-V's).", "of_which_eV": {"zero-point": -0.02, "spin–orbit": -0.23}, "dissociation_energy_of_TaFCl⁻_into_these_in_ωB97M-V_eV": 2.84}, {"ion pair": "e⁻ + TaFCl → TaF⁺ + Cl⁻ + e⁻", "eV": {"ωB97M-V": 8.98, "PBE0-D3(BJ)": 9.1, "r²SCAN-D4": 9.16, "B2GP-PLYP-D3(BJ)": 9.12, "CCSD(T)": 9.05}, "agreement": "They agree on its sign, and span 0.18 eV (2% of ωB97M-V's).", "of_which_eV": {"zero-point": -0.02, "spin–orbit": -0.04}}]}], "notes": ["In ωB97M-V the lowest dissociative ionisation here is e⁻ + TaFCl → TaF⁺ + Cl + 2 e⁻, at 12.56 eV. It's the lowest in the other methods too.", "In ωB97M-V the lowest dissociative attachment here is e⁻ + TaFCl → TaF + Cl⁻, at 1.23 eV. It's the lowest in the other methods too."]}, "structures": [{"species": "TaFCl", "spin": "quartet", "⟨S²⟩_in_ωB97M-V": 3.75, "spins_relaxed": ["doublet", "quartet"], "electronic_energies_of_other_low_spins_over_this_one_eV": {"doublet": {"ωB97M-V": 0.0, "PBE0-D3(BJ)": 0.26, "r²SCAN-D4": 0.16, "B2GP-PLYP-D3(BJ)": 0.15, "note": "This is a mixture of spins (⟨S²⟩ is 1.13 in ωB97M-V), so the pure doublet's gap may differ much."}}, "starts_relaxed": {"by the learned potential": 18, "by DFT": 10}, "in_ωB97X-D3(BJ)": {"parts": [{"part": "Ta", "count": 1, "Hirshfeld_charge_e": 0.45, "Hirshfeld_spin": 2.96}, {"part": "F", "count": 1, "distances_Å": {"Ta–F": 1.883}, "Hirshfeld_charge_e": -0.24, "Hirshfeld_spin": 0.01}, {"part": "Cl", "count": 1, "distances_Å": {"Ta–Cl": 2.309}, "Hirshfeld_charge_e": -0.2, "Hirshfeld_spin": 0.03}], "angles_degrees": {"Cl–Ta–F": [174]}, "zero_point_energy_eV": 0.066, "harmonic_wavenumbers_cm⁻¹": "28 388 655", "atoms_Å": "Ta 0.000 0.000 0.000; F -1.077 -1.485 -0.422; Cl 1.460 1.669 0.642"}}, {"species": "TaFCl⁺", "spin": "triplet", "⟨S²⟩_in_ωB97M-V": 2.0, "spins_relaxed": ["singlet", "triplet", "quintet"], "electronic_energies_of_other_low_spins_over_this_one_eV": {"singlet": {"ωB97M-V": 0.16, "PBE0-D3(BJ)": 0.22, "r²SCAN-D4": 0.17, "B2GP-PLYP-D3(BJ)": 0.2, "note": "This is a mixture of spins (⟨S²⟩ is 0.93 in ωB97M-V), so the pure singlet's gap may differ much. It's probably about twice as large."}}, "starts_relaxed": {"by the learned potential": 54, "by DFT": 15}, "in_ωB97X-D3(BJ)": {"parts": [{"part": "Ta", "count": 1, "Hirshfeld_charge_e": 1.07, "Hirshfeld_spin": 1.94}, {"part": "F", "count": 1, "distances_Å": {"Ta–F": 1.81}, "Hirshfeld_charge_e": -0.12, "Hirshfeld_spin": 0.02}, {"part": "Cl", "count": 1, "distances_Å": {"Ta–Cl": 2.197}, "Hirshfeld_charge_e": 0.05, "Hirshfeld_spin": 0.04}], "angles_degrees": {"Cl–Ta–F": [122]}, "zero_point_energy_eV": 0.084, "harmonic_wavenumbers_cm⁻¹": "124 475 760", "atoms_Å": "Ta 0.000 0.000 0.000; F -1.422 -1.062 0.353; Cl 0.659 1.564 1.395"}}, {"species": "TaFCl⁻", "spin": "triplet", "⟨S²⟩_in_ωB97M-V": 2.02, "spins_relaxed": ["singlet", "triplet", "quintet"], "electronic_energies_of_other_low_spins_over_this_one_eV": {"singlet": {"ωB97M-V": 0.32, "PBE0-D3(BJ)": 0.21, "r²SCAN-D4": -0.11, "B2GP-PLYP-D3(BJ)": 0.21, "note": "This is a mixture of spins (⟨S²⟩ is 1.00 in ωB97M-V), so the pure singlet's gap may differ much. It's probably about twice as large."}}, "starts_relaxed": {"by the learned potential": 54, "by DFT": 16}, "in_ωB97X-D3(BJ)": {"parts": [{"part": "Ta", "count": 1, "Hirshfeld_charge_e": -0.34, "Hirshfeld_spin": 1.99}, {"part": "F", "count": 1, "distances_Å": {"Ta–F": 1.909}, "Hirshfeld_charge_e": -0.31, "Hirshfeld_spin": 0.0}, {"part": "Cl", "count": 1, "distances_Å": {"Ta–Cl": 2.371}, "Hirshfeld_charge_e": -0.36, "Hirshfeld_spin": 0.01}], "angles_degrees": {"Cl–Ta–F": [180]}, "zero_point_energy_eV": 0.066, "harmonic_wavenumbers_cm⁻¹": "69 72 324 599", "atoms_Å": "Ta 0.000 0.000 0.000; F -1.163 -1.433 -0.487; Cl 1.445 1.781 0.602"}}], "notes_on_the_results": {"doubts": ["The spin–orbit shift, which is only rough for a transition metal's ions, is 0.40 eV for TaFCl → TaCl + F (and over 0.3 eV for 3 more thresholds).", "The doublet of TaFCl lies too close to its quartet to be sure of its spin.", "The methods disagree on the spin of TaFCl⁻: the singlet is lower in r²SCAN-D4, by up to 0.11 eV. The relaxed TaFCl⁻ is taken as the triplet in every method.", "The methods disagree on the spin of TaCl: the quintet is lower in PBE0-D3(BJ) and r²SCAN-D4, by up to 0.22 eV. The relaxed TaCl is taken as the triplet in every method.", "In the reference determinant of B2GP-PLYP-D3(BJ), TaCl is a mixture of spins (⟨S²⟩ is 2.36, against 2.00 for a pure triplet), which makes B2GP-PLYP-D3(BJ) less sure.", "In the reference determinant of CCSD(T), TaF is a mixture of spins (⟨S²⟩ is 2.16, against 2.00 for a pure triplet), which makes CCSD(T) and B2GP-PLYP-D3(BJ) less sure."]}, "run_times": ["search over shapes, conformers and spins, with the learned potential OrbMol-v2 (3 atoms): 11 s on 4 vCPUs (AMD EPYC).", "ωB97X-D3(BJ) relaxations of a neutral species, with its vibrations, and its single points in four functionals and with spin–orbit coupling, and its ions at that structure, its Hartree–Fock orbitals and its dipole in small fields, in PySCF, 5 runs (1 to 3 atoms): 14 to 596 s each on 4 vCPUs (AMD EPYC).", "CCSD(T) in a quadruple-zeta basis, in PySCF, 6 runs (3 atoms): 180 to 309 s each on 8 vCPUs (AMD EPYC, Intel Xeon).", "search over the ions' shapes, conformers and spins, with the learned potential OrbMol-v2 (3 atoms): 21 s on 4 vCPUs (AMD EPYC).", "ωB97X-D3(BJ) relaxations of a cation, with its vibrations, and its single points in four functionals and with spin–orbit coupling, in PySCF, 5 runs (1 to 3 atoms): 10 to 351 s each on 4 vCPUs (AMD EPYC, Intel Xeon).", "ωB97X-D3(BJ) relaxations of an anion, with its vibrations, and its single points in four functionals and with spin–orbit coupling, in PySCF, 5 runs (1 to 3 atoms): 13 to 526 s each on 4 vCPUs (AMD EPYC).", "CCSD(T) in a quadruple-zeta basis, in PySCF, 12 runs (1 to 2 atoms): 6 to 327 s each on 4 vCPUs (AMD EPYC)."]}